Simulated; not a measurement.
{"formula": "Sr3MoN4", "space_group": "Pbca", "property": "relaxed structure and formation energy", "method": {"name": "r²SCAN", "program": "dft", "known_error": "On compounds other than oxides and halides in our tests, it missed measured formation enthalpies by 0.06 eV per atom and volumes by 1.6% on average. Its competing phases and elements may have used any of our builds. Put on one zero, their energies agreed within 0.13 meV per atom in nine of ten, but about one magnetic run in fifty ended in another state."}, "notes": ["A learned potential took the relaxation's first steps, and DFT finished it. No distortion of lower symmetry was looked for, except any that an order of spins or orbitals brings, so the crystal may be unstable against one.", "The hull is built from a list of measured and predicted phases of these elements, in the same method. Most of those were relaxed by a learned potential and then loosely by DFT, which in a few left the potential's cell as it was.", "In our tests the cohesive energies of 22 transition metals missed by 0.4 eV per atom on average, and a compound carries its elements' errors in proportion.", "A label such as Sr1 counts that element's sites, in the structure's order.", "The formation energy is relative to fcc Sr (ferromagnetic in r²SCAN, unlike the real metal; the moments lower that metal by about 8 meV per Sr atom), bcc Mo and N₂ molecules.", "The gap in r²SCAN is typically 20 to 30% too narrow, by our tests."], "values": {"formation_energy_eV_per_atom": -1.122, "energy_above_hull_meV_per_atom": 0, "cohesive_energy_eV_per_atom": 4.89, "band_gap_eV": 2.6, "gap_is_direct": true, "least_direct_gap_eV": 2.6, "density_g_per_cm3": 4.67, "volume_Å3_per_atom": 18.46, "magnetic_order": "none", "dimensions_of_bonding": 3, "is_polar": false, "nearest_neighbours_Å": {"Mo–N": 1.85, "Sr–N": 2.52}, "neighbours": {"Sr1": "6 N at 2.52 to 3.02 Å", "Sr2": "7 N (6 at 2.57 to 2.92 and 1 at 3.53 Å), 3 Mo (1 at 3.27, 1 at 3.31 and 1 at 3.55 Å) and 1 Sr at 3.49 Å [1 more N at 3.79 Å]", "Sr3": "7 N at 2.60 to 3.51 Å and 2 Mo at 3.28 and 3.48 Å [1 more N at 3.67 Å]", "Mo": "4 N (1 at 1.85 and 3 at 1.87 Å) [MoN₄ tetrahedron, angles 105 to 112°]", "N1": "1 Mo at 1.87 Å and 5 Sr at 2.55 to 3.12 Å", "N2": "1 Mo at 1.85 Å and 4 Sr at 2.52 to 2.92 Å", "N3": "1 Mo at 1.87 Å and 5 Sr (4 at 2.54 to 2.69 and 1 at 3.51 Å)", "N4": "1 Mo at 1.87 Å and 6 Sr (4 at 2.60 to 3.02 and 2 at 3.45 to 3.53 Å)"}, "lowest_mixture_of_other_formulas": [{"formula": "Sr5Mo2N7", "space_group": "P-1", "share_of_atoms": 0.875, "formation_energy_eV_per_atom": -1.111, "structure_is_from": "the Materials Project"}, {"formula": "SrN", "space_group": "C2/m", "share_of_atoms": 0.125, "formation_energy_eV_per_atom": -0.679, "structure_is_from": "the Materials Project"}], "energy_above_that_mixture_meV_per_atom": -65}, "measured": ["Measured at an unlisted temperature: a = 9.737 Å, b = 11.511 Å and c = 10.439 Å (Bailey et al., Zeitschrift für anorganische und allgemeine Chemie 630, 2177, 2004; COD 1534782). The relaxed volume is 1.0% larger. In the measured cell, the relaxed fractional coordinates put every atom within 0.12 Å of its measured place.", "Measured: volume 18.28 Å³/atom (diffraction)."], "structure": {"cell": {"a": 9.725, "b": 11.564, "c": 10.504}, "sites": [["Sr", "8c", 0.0271, 0.1032, 0.1254], ["Sr", "8c", 0.1337, 0.6449, 0.027], ["Sr", "8c", 0.1936, 0.116, 0.7119], ["Mo", "8c", 0.1905, 0.1123, 0.3996], ["N", "8c", 0.0583, 0.0074, 0.3422], ["N", "8c", 0.1115, 0.2237, 0.5033], ["N", "8c", 0.1877, 0.531, 0.5042], ["N", "8c", 0.2149, 0.6783, 0.2633]], "relaxed_in": "r²SCAN", "before_relaxation": {"source": "a measured one from the Crystallography Open Database", "space_group": "Pbca", "cell": {"a": 9.737, "b": 11.511, "c": 10.439}, "sites": [["Sr", "8c", 0.0279, 0.1037, 0.1249], ["Sr", "8c", 0.1333, 0.6452, 0.0276], ["Sr", "8c", 0.1931, 0.1155, 0.7149], ["Mo", "8c", 0.1913, 0.1116, 0.4005], ["N", "8c", 0.0615, 0.0033, 0.3359], ["N", "8c", 0.1097, 0.2197, 0.5004], ["N", "8c", 0.178, 0.5264, 0.5014], ["N", "8c", 0.2114, 0.682, 0.2557]]}}, "notes_on_the_results": {"notes": ["Through its 6 N, Sr1 shares faces with 3 Sr, edges with 4 Sr and 2 Mo, and corners with 8 Sr (Sr–N–Sr 99 to 162°) and 2 Mo. Through its 7 N, Sr2 shares faces with 3 Sr, edges with 5 Sr and 3 Mo, and corners with 9 Sr and 1 Mo. Through its 7 N, Sr3 shares faces with 4 Sr and 1 Mo, edges with 3 Sr and 1 Mo, and corners with 11 Sr and 2 Mo. Through its 4 N, Mo shares a face with 1 Sr, edges with 6 Sr, and corners with 5 Sr.", "Another structure of this formula, a measured one (COD 8101306) in space group C2/c, lies 2 meV per atom below the crystal, which counts as a tie, and its volume is about 2% larger.", "The relaxed crystal is itself among the listed phases, one from the Materials Project, and the Materials Project or the COD lists a sample in its space group.", "No moments survive from a start with parallel spins.", "The band gap is direct, at Γ. The conduction bands are as low at a point near k = (0, 0.22, 0), to within 0.01 eV. Here k is in the reciprocal axes of the conventional cell."]}, "run_times": {"relaxation_and_ground_state": ["The learned potential PET-MAD, first guess at the structure, which DFT may not use (64 atoms): 19 s on 4 vCPUs (AMD EPYC).", "r²SCAN single point (64 atoms, 8 k-points, spin-polarised): 86 s on 4 vCPUs (Intel Xeon 6975P-C).", "r²SCAN single point (64 atoms, 36 k-points): 28 s on 16 vCPUs (AMD EPYC).", "r²SCAN relaxation (64 atoms, 8 k-points, 6 steps): 65 s on 4 vCPUs (AMD EPYC 9R45).", "r²SCAN single point with band energies, 2 runs (64 atoms, 8 k-points): 20 s (bands at 11 k-points) and 59 s (bands at 46 k-points) on 16 vCPUs (AMD EPYC).", "Together these used 40 vCPU-minutes."]}}